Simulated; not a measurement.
{"material": "amorphous Al₈₈Y₆.₄Ni₅.₆", "nominal_atomic_percent": {"Al": 88.0, "Ni": 5.6, "Y": 6.4}, "how_its_cells_were_made": "The learned potential PET-MAD-S 1.6 cooled 6 melts of about 100 atoms (starting temperature 1100 to 1200 K) at 12 to 13 K/ps, with its pressure corrected to DFT's, to 45% of their starting temperature, and then to 300 K in a few ps. VASP, in r²SCAN at one k-point, without spin, then relaxed each glass's atoms and volume at 0 K. So fast a quench leaves more disorder than a real glass has, and the composition may really crystallise or unmix.", "cell": "Number 6 of 6. One cell's values scatter about the glass's.", "atoms_in_the_cell": {"Al": 88, "Ni": 6, "Y": 6}, "structure": {"method": "A learned potential's quench, relaxed in r²SCAN by VASP.", "cubic_cell_side_angstrom": 11.968, "positions_angstrom": {"Al": [[2.35, 3.68, 6.73], [0.98, 9.16, 4.66], [6.26, 2.34, 0.14], [11.45, 7.74, 6.39], [4.53, 11.27, 5.05], [10.18, 4.6, 7.74], [1.91, 11.16, 6.14], [11.21, 0.63, 10.16], [7.4, 6.9, 3.6], [11.26, 5.71, 10.01], [8.76, 1.36, 11.41], [3.55, 9.98, 2.95], [3.5, 1.22, 6.81], [10.43, 5.41, 0.61], [2.5, 8.78, 10.0], [5.94, 8.95, 4.7], [5.45, 3.84, 4.61], [6.11, 11.13, 2.8], [9.34, 11.17, 7.45], [3.21, 6.06, 10.86], [3.47, 5.41, 1.58], [3.57, 1.61, 4.11], [9.97, 7.87, 10.81], [11.85, 10.64, 8.13], [10.94, 2.56, 0.53], [1.9, 8.66, 7.23], [3.7, 3.16, 11.93], [6.03, 1.54, 5.89], [8.22, 4.4, 4.33], [8.84, 9.22, 5.5], [3.51, 8.46, 0.65], [0.85, 5.39, 2.66], [10.76, 10.5, 3.54], [1.57, 1.69, 11.14], [0.06, 8.03, 9.07], [1.98, 6.56, 5.38], [2.32, 7.57, 2.89], [7.55, 2.64, 9.4], [4.27, 7.63, 6.45], [7.91, 3.38, 6.81], [5.41, 4.26, 10.14], [4.28, 0.92, 1.56], [1.05, 4.38, 11.67], [6.43, 5.9, 6.07], [4.67, 6.63, 3.88], [6.24, 8.9, 1.12], [0.16, 10.08, 11.01], [8.5, 2.76, 1.86], [9.29, 10.71, 10.89], [8.41, 7.35, 0.98], [1.43, 11.73, 3.47], [2.36, 11.27, 0.52], [3.21, 2.78, 9.2], [10.16, 2.76, 5.33], [10.3, 9.38, 1.06], [6.34, 1.84, 3.07], [11.8, 0.02, 1.02], [5.04, 7.41, 9.28], [2.05, 11.52, 9.65], [11.3, 0.09, 5.73], [9.46, 8.58, 8.25], [6.74, 11.59, 0.06], [6.83, 8.32, 7.42], [3.36, 5.59, 8.23], [5.28, 3.81, 7.45], [0.94, 1.2, 7.75], [5.09, 9.77, 10.69], [5.71, 6.54, 11.84], [8.25, 9.46, 2.9], [9.05, 11.78, 1.62], [10.04, 1.8, 7.96], [11.62, 5.14, 5.32], [6.8, 10.9, 6.55], [10.9, 1.34, 3.18], [0.79, 9.57, 2.01], [10.62, 4.05, 2.97], [9.76, 3.59, 10.38], [7.43, 8.53, 10.49], [0.75, 5.66, 7.74], [2.83, 4.27, 4.06], [7.1, 11.12, 9.28], [6.21, 4.82, 2.12], [7.76, 4.68, 11.89], [4.31, 0.43, 10.83], [5.47, 1.25, 8.56], [0.98, 2.19, 4.98], [0.29, 3.28, 9.3], [9.05, 6.49, 6.15]], "Ni": [[11.93, 3.25, 6.9], [7.72, 0.96, 7.59], [4.64, 10.65, 0.88], [4.44, 3.19, 2.39], [8.6, 5.26, 2.16], [4.05, 5.28, 5.9]], "Y": [[7.84, 5.81, 9.02], [4.27, 10.28, 7.93], [10.53, 7.31, 3.4], [1.51, 2.48, 2.04], [0.74, 7.32, 0.16], [8.47, 0.29, 4.57]]}}, "density": {"method": "The volume that VASP's r²SCAN gave after the learned potential's quench.", "known_error": "Against 31 measured amorphous metals it was 3% high on average, and its root-mean-square error in a change was 9%.", "g_per_cm3": 3.16}, "resistivity": {"method": "Calculated by the Kubo–Greenwood formula, in r²SCAN without spin, by our plane-wave PAW DFT code, at 500 eV on a shifted 3×3×3 mesh. The formula's delta function is broadened to a half-width of 0.1 eV at 1/e of its height. The conductivity is averaged over the axes. The structure is VASP's relaxed one, with no thermal motion, so the temperature enters only by the Fermi function. Spin–orbit coupling, localisation beyond the cell, and a real sample's impurities, voids and surfaces are left out.", "known_error": "It narrowly missed our bar on 93 measured amorphous metals with under 40% of Mn, Fe and Co. It was about 10% low on average, and the root-mean-square error of the logarithm was 26% (32% among films), against 53% for one constant. By a split made afterwards, the 71 that are based on transition metals give 21% against 28%, with 83% of clearly different pairs in the right order, where our bar is 85%. All ten that measure over 300 µΩ cm came out at 0.4 to 0.7 of that. Only one of the 93 held nitrogen, and none was a boride or phosphide of an early transition metal.", "cautions": ["Some of these results are doubtful; see the notes after them."], "at_300_k_microohm_cm": 57.4, "at_other_broadenings_microohm_cm": {"0.05 eV": 59.6, "0.2 eV": 58.7, "0.4 eV": 60.1}, "notes_on_the_results": {"cautions": ["Among the 16 checked alloys that were calculated at under 100 µΩ cm, one constant did nearly as well as this method (27% against 24%), and so good a conductor can need a larger cell."]}}, "density_of_states": {"method": "Our sums over the same levels, in r²SCAN without spin, by our plane-wave PAW DFT code, each broadened by exp(−x²/s²) with s = 0.15 eV, and counting both spins.", "known_error": "It wasn't checked against measurements. A measured Sommerfeld coefficient is larger than the bare one, by the electrons' coupling to vibrations and spins.", "at_the_fermi_level_per_ev_and_atom": 0.37}, "run_times": ["r²SCAN ground state and Kubo–Greenwood sums in our DFT code (100 atoms): 85 s on 16 vCPUs (AMD EPYC)."]}